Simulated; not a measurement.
{"step": "CH3CH2OH* → CH3CHOH* + H*", "covered_by": "(EtCp)*, 3 in the cell, or 1.9 a nm²", "abbreviations": {"EtCp": "ethylcyclopentadienyl, C7H9"}, "face": "Rh(111)", "about": "Part of a network of reactions for the thermal atomic layer deposition of Rh on itself. The slab was cut from the crystal at rev-vdW-DF2's lattice (a = 3.811 Å), and is 6.6 Å thick, with its lowest 50% of atoms held. In rev-vdW-DF2's tests of this slab with Cl, CO and an adatom, a finer k-mesh than the energies' moved an energy of adsorption by up to 0.01 eV (0.6%), a wider cell (where the site was the same) by 0.04 eV (2.1%), and more held layers by 0.06 eV (3.0%), where the percentages are of those energies' mean size. The clean slab has no moment in rev-vdW-DF2, but r²SCAN+rVV10 has a magnetic state that is 3 meV an atom lower, which isn't used.", "method": "Plane-wave PAW DFT in our DFT code. rev-vdW-DF2 made the structures and vibrations, from starts that learned potentials proposed, and r²SCAN+rVV10, optB88-vdW and RPBE are single points on those structures. optB88-vdW is close kin to rev-vdW-DF2, so their agreement shows little. RPBE has no dispersion, so it binds large fragments too weakly, to the slab and to each other. A star marks what is adsorbed. Energies are electronic, with no zero-point energy unless they say so. PET-MAD ran with D3 dispersion. The slab is Rh100, with its lowest 50 atoms held, in a cell of 1.57 nm² by 25 Å, with a dipole correction. Its k-mesh is 2×2 shifted for structures and 3×3 for energies, which are extrapolated from a Gaussian smearing of 0.2 eV. Each energy had a search for lower electronic states. rev-vdW-DF2's also tested for a magnet, and the other methods have spin only where it found one. In a bond or a structure the slab's atoms are marked (s) and the layer's (l), and z is from the slab's highest atom under the layer alone. Atoms count as bonded within 1.22 times the sum of their covalent radii plus 0.1 Å, and hollows of different stacking aren't told apart. Wavenumbers are with the slab held still, so by the reduced mass the stretch of a bond to one of its atoms is too low, by up to about half where that atom is much the lighter. The layer is held still too, so the stretch of a heavy atom's bond to one of its light atoms can be several times too low. The layer's copies are spectators, and whatever the equation names is added to them. Every structure has that same count, which stay whole on the slab but are arranged anew, and its energy is taken against the layer alone, as its own search arranged it, which needn't be the lowest way. What is added can squeeze the spectators into the rest of a small cell, which can cost more than on a wide face at this coverage. Only a metal atom that is added, bare or in a complex, may bond to spectators, and not if one of its ligands is their like. Any other bond to one counts as another species, and so as another step. Whether such a layer would form, or last at a process's temperature, isn't tested here. Each reactant and product is at its lowest found, in a cell of its own with the whole layer.", "the_layer_alone_in_rev-vdW-DF2": {"copies_by_their_bonds": {"C to 1 Rh (×5)": 3}}, "search": "The learned potential PET-MAD began 18 scans and 40 guesses with the bonds half made, tried tops in 112 further arrangements of the spectators, and refined the lowest. DFT tried 3 of its lowest paths, and a lower one may exist. Moves between sites, of the spectators too, are taken to be faster than the step.", "known_errors": ["Against 15 barriers of small molecules on Ru, Rh, Ir and NiAl, derived from measurements (three are those of functionals that match molecular beams, one of them RPBE), the mean absolute error was 0.41 eV (46% of the mean size) in rev-vdW-DF2, 0.50 (55%) in r²SCAN+rVV10, 0.35 (39%) in optB88-vdW and 0.16 (18%) in RPBE. On average rev-vdW-DF2 put the 7 from the gas 0.56 eV (77%) too low, the 5 splittings on the surface 0.29 eV (31%) too low and the 3 recombinations 0.28 eV (22%) too high. In rev-vdW-DF2, 29 differences between them of over 0.2 eV (0.87 on average) were 58% off, and 86% had the right sign. So rev-vdW-DF2 missed our pass mark (0.2 eV and 25%, with differences under 50% off and 85% right in sign). RPBE met it. Trends between faces are barely tested. No measured case had a halogen, a precursor or a large ligand, or was on Mo or a silicide.", "That check is of clean faces. Among spectators only two values were checked, water's binding among O on Ru and CO's barrier to burning among O on Rh (with 0.44 of a layer, against the measured 0.5), and the mean absolute error was 0.18 eV (20% of the mean size) in rev-vdW-DF2, 0.33 (37%) in r²SCAN+rVV10, 0.18 (21%) in optB88-vdW and 0.27 (30%) in RPBE. These are too few for a pass.", "A lower arrangement may exist. A fragment that is no step's reactant has seldom had such a start.", "Of 161 random states and tops on covered faces, a search twice as long from another seed found one lower by over 0.1 eV for 29 (18%), by 1.12 eV at most, and only a higher one for 25. It found one for 1 of the 2 that had none.", "In 14 random cases with no spin in the narrower cells, VASP's r²SCAN+rVV10 gave the saddles' heights over their two ends within 0.008 eV of this program's on average (1.0% of their mean size), and 0.04 eV at worst."], "outcome": "The top is a saddle that was converged on DFT's forces, with a negative curvature along its mode. DFT relaxations from its two sides gave the structures before and after it. Those could stop at 0.05 eV/Å, so either may be a shelf and no true minimum.", "top_above_the_reactants_eV": {"covered": {"rev-vdW-DF2": 0.66, "r²SCAN+rVV10": 0.65, "optB88-vdW": 0.76, "RPBE": 0.73, "range": "0.11 eV, 16% of their mean size (0.11 eV without RPBE)"}, "clean": {"rev-vdW-DF2": 0.68, "r²SCAN+rVV10": 0.71, "optB88-vdW": 0.77, "RPBE": 0.73}}, "top_above_the_free_molecule_eV": {"covered": {"rev-vdW-DF2": 0.1, "r²SCAN+rVV10": 0.02, "optB88-vdW": 0.09, "RPBE": 0.83, "range": "0.81 eV, 312% of their mean size (0.08 eV without RPBE)", "signs": "too near zero to tell"}, "clean": {"rev-vdW-DF2": -0.08, "r²SCAN+rVV10": -0.24, "optB88-vdW": -0.04, "RPBE": 0.78}}, "top_above_the_products_eV": {"covered": {"rev-vdW-DF2": 0.74, "r²SCAN+rVV10": 0.84, "optB88-vdW": 0.74, "RPBE": 0.7, "range": "0.14 eV, 19% of their mean size (0.10 eV without RPBE)"}, "clean": {"rev-vdW-DF2": 0.81, "r²SCAN+rVV10": 0.94, "optB88-vdW": 0.81, "RPBE": 0.61}}, "reaction_energy_eV": {"covered": {"rev-vdW-DF2": -0.08, "r²SCAN+rVV10": -0.19, "optB88-vdW": 0.02, "RPBE": 0.03, "range": "0.22 eV, of values near zero (0.21 eV without RPBE)", "signs": "too near zero to tell"}, "clean": {"rev-vdW-DF2": -0.14, "r²SCAN+rVV10": -0.23, "optB88-vdW": -0.05, "RPBE": 0.11}}, "rise_of_the_top_from_the_clean_face_eV": {"rev-vdW-DF2": 0.18, "r²SCAN+rVV10": 0.26, "optB88-vdW": 0.13, "RPBE": 0.05, "range": "0.21 eV, 135% of their mean size (0.13 eV without RPBE)", "signs": "agree"}, "rates": {"about": "By transition-state theory, at kT/h over the highest in free energy of the top and the two sides, with no tunnelling, diffusion or count of equivalent paths. Where two fragments meet, a constant is per site, and is to be multiplied by both coverages. The adsorbate's atoms vibrate harmonically on a rigid slab, with imaginary modes and those under 50 cm⁻¹ raised to that, which understates the entropy of what is loosely bound. They leave out the layer's own vibrations and the entropy of its arrangements.", "°C": [200, 300, 400], "forward": {"rev-vdW-DF2_zero_point_change_to_the_top_eV": -0.18, "rev-vdW-DF2_prefactor_over_the_top_at_300_°C_per_s": "1.4e+12", "log10_rate_constant_per_s": {"rev-vdW-DF2": [6.9, 7.9, 8.6], "r²SCAN+rVV10": [7.0, 7.9, 8.6], "optB88-vdW": [5.9, 7.0, 7.8], "RPBE": [6.2, 7.3, 8.1], "range": [1.1, 0.9, 0.8], "range_without_RPBE": [1.1, 0.9, 0.8]}}, "backward": {"rev-vdW-DF2_zero_point_change_to_the_top_eV": -0.03, "rev-vdW-DF2_prefactor_over_the_top_at_300_°C_per_s": "3.8e+13", "log10_rate_constant_per_s": {"rev-vdW-DF2": [6.0, 7.4, 8.4], "r²SCAN+rVV10": [4.9, 6.5, 7.6], "optB88-vdW": [6.0, 7.4, 8.4], "RPBE": [6.4, 7.8, 8.7], "range": [1.5, 1.3, 1.1], "range_without_RPBE": [1.1, 0.9, 0.8]}}, "from_the_gas": {"about": "Of an ideal gas that is trapped at every collision, and then either leaves or takes this step, on 15 sites a nm². It assumes a free way to where the path begins, which may be a ready hole in the layer, so the real chance may be orders of magnitude lower.", "collisions_per_site_and_s_at_10_Pa": [12000.0, 11000.0, 10000.0], "log10_chance_per_collision_if_the_way_in_is_free": {"rev-vdW-DF2": [-3.5, -3.4, -3.3], "r²SCAN+rVV10": [-2.7, -2.7, -2.8], "optB88-vdW": [-3.3, -3.3, -3.2], "RPBE": [-11.2, -9.8, -8.8], "range": [8.5, 7.1, 6.0], "range_without_RPBE": [0.8, 0.7, 0.5]}}}, "in_rev-vdW-DF2": {"apart": {"CH3CH2OH*": "no bond to the slab", "CH3CHOH*": "C to 1 Rh; O to 1 Rh", "H*": "H to 3 Rh"}, "along_the_path": {"before": {"eV_against_the_top_on_the_structures_mesh": -0.65, "parting_C5–H7_Å": 1.11, "bonded": "no bond to the slab"}, "top": {"eV_against_the_top_on_the_structures_mesh": 0.0, "parting_C5–H7_Å": 1.53, "bonded": "C to 1 Rh; H to 1 Rh"}, "after": {"eV_against_the_top_on_the_structures_mesh": -0.51, "parting_C5–H7_Å": 2.43, "bonded": "C to 1 Rh; H to 3 Rh"}}, "at_the_top": {"bonds_to_the_slab_Å": {"C5–Rh(s)": [2.31], "H7–Rh(s)": [1.67]}, "own_bonds_Å": {"C1–H2": 1.1, "C1–H3": 1.1, "C1–H4": 1.1, "C1–C5": 1.51, "C5–H6": 1.1, "C5–O8": 1.4, "O8–H9": 0.99}, "bader_charge_e": -0.04, "bader_charges_e": {"C1": 0.03, "H2": 0.01, "H3": 0.01, "H4": 0.0, "C5": 0.42, "H6": 0.05, "H7": -0.01, "O8": -1.07, "H9": 0.52}, "work_function_eV": {"the_layer_alone": 3.77, "with_it": 3.87}, "wavenumbers_cm-1": "850i 61 67 74 178 222 232 379 432 462 582 841 900 1002 1063 1128 1237 1326 1351 1413 1427 1702 2914 2921 2984 3000 3257", "to_the_nearest_spectators_Å": ["H6–H(l) 2.41", "O8–H(l) 2.62", "H9–H(l) 2.79"], "structure_Å": "C1 0.00 0.00 3.11; H2 -0.90 -0.51 2.74; H3 -0.19 0.37 4.14; H4 0.82 -0.73 3.15; C5 0.34 1.17 2.21; H6 -0.51 1.86 2.12; H7 0.81 0.22 1.11; O8 1.51 1.79 2.65; H9 1.70 2.52 2.00; Rh(s) 0.20 1.19 -0.10; H(l) -1.28 4.14 2.21; H(l) 4.05 1.23 2.31; H(l) 3.60 4.53 2.33"}}, "notes": ["CH3CH2OH* is bound differently on the clean face (O to 1 Rh), so the two faces' values are of unlike states.", "Some of the clean face's values are from a cell of another width.", "In RPBE the reactant lies above the free molecule at this structure, so barriers and rates from that state mean little there."], "doubts": ["The barrier to getting through the layer from the gas has no estimate here, and may be what limits this step."], "run_times": ["a search for a fragment's layers with the learned potential PET-MAD (196 atoms): 5,414 s on 16 vCPUs (AMD EPYC).", "anneals by molecular dynamics, and relaxations with a learned potential, and not DFT (148 atoms): 151 s on one shared H100.", "relaxations with a learned potential, and not DFT (148 atoms): 2 s on one shared H100.", "rev-vdW-DF2 relaxation of a slab in our DFT code, 4 runs (148 atoms): 280 to 813 s each on 16 vCPUs (AMD EPYC).", "rev-vdW-DF2 single point on a slab in our DFT code, with a search for lower electronic states, 4 runs (148 to 157 atoms): 108 to 1,848 s each on 16 vCPUs (AMD EPYC, Intel Xeon).", "a search for a fragment's poses with the learned potential PET-MAD (109 atoms): 846 s on 16 vCPUs (AMD EPYC).", "a search for a step's saddles with the learned potential PET-MAD, 2 runs (109 to 157 atoms): 1,495 to 2,110 s each on 16 vCPUs (AMD EPYC).", "a search for a fragment's poses among spectators with the learned potential PET-MAD (157 atoms): 1,111 s on 16 vCPUs (Intel Xeon).", "rev-vdW-DF2 search for a saddle and its ends in our DFT code, with the learned potential PET-MAD choosing the steps (157 atoms): 2,809 s on 16 vCPUs (Intel Xeon).", "r²SCAN+rVV10 single point on a slab in our DFT code, with a search for lower electronic states, 2 runs (148 to 157 atoms): 425 to 562 s each on 16 vCPUs (AMD EPYC, Intel Xeon).", "optB88-vdW single point on a slab in our DFT code, with a search for lower electronic states, 2 runs (148 to 157 atoms): 178 to 185 s each on 16 vCPUs (AMD EPYC, Intel Xeon).", "RPBE single point on a slab in our DFT code, with a search for lower electronic states, 2 runs (148 to 157 atoms): 97 to 149 s each on 16 vCPUs (AMD EPYC).", "rev-vdW-DF2 force constants of an adsorbate by finite differences in our DFT code, 2 runs (157 atoms): 1,206 to 1,256 s each on 16 vCPUs (AMD EPYC)."]}